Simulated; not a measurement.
{"formula": "Ac2Sc2Ge2C", "space_group": "I4/mmm", "property": "optical response and colour of a metal", "method": {"name": "r²SCAN", "program": "dft", "known_error": "In our tests on 21 metals, its reflectance near 633 nm missed the measured one by 4 percentage points in the median, but by 19 to 28 in copper, TiN and AuAl₂, and in an earlier test by 38 in VN."}, "notes": ["The spectrum is that of independent particles, without local fields or spin–orbit coupling. The free electrons' damping isn't calculated, but taken as 0.1 eV. The transitions between bands are smeared by 0.1 eV, and their lifetimes, which would smooth peaks and dips, are left out.", "A reflectance is a flat surface's at normal incidence, and the colour is that of its mirror reflection in daylight. They and ε are means over polarisations. The film is free-standing and has that mean ε, and the sunlight is AM1.5G. The sphere is far smaller than the wavelength, and a value for a range is a mean over photon energy."], "caution": "Some of these results are doubtful; see the notes after them.", "structure": {"cell": {"a": 4.55, "c": 16.662}, "sites": [["Ac", "4e", 0, 0, 0.1634], ["Sc", "4c", 0, 0.5, 0], ["Ge", "4e", 0, 0, 0.3805], ["C", "2a", 0, 0, 0]], "relaxed_in": "r²SCAN", "starting_structure": "a calculated one from the Alexandria database"}, "values": {"unscreened_plasma_energy_of_free_electrons_eV": null, "polarisation_of_plasmon_and_onset": "none, as they are those of the mean ε", "lowest_plasmon_eV": null, "interband_onset_eV": null, "reflectance_percent": {"450 nm": 39, "550 nm": 41, "633 nm": 44, "650 nm": 45}, "permittivity_at_633_nm": {"ε1": 2.7, "ε2": 14}, "interband_ε2": {"0.5 eV": 20, "0.75 eV": 18, "1 eV": 15, "1.25 eV": 22, "1.5 eV": 27, "2 eV": 13, "3 eV": 9.9, "5 eV": 9.2}, "colour_CIELAB": {"L*": 71, "a*": 1, "b*": 3, "C*": 3}, "sunlight_absorbed_by_an_opaque_piece_percent": 54, "daylight_through_a_10_nm_film_percent": 35, "width_of_hyperbolic_range_eV": 0.0, "absorption_of_a_small_sphere_in_water_um2_per_um3": {"400 to 700 nm": 17, "700 to 1350 nm": 4.4}, "mean_interband_ε2_from_800_to_2500_nm": 20}, "ground_state": {"method": "r²SCAN", "program": "dft", "energy_above_hull_meV_per_atom": 0, "magnetic_order": "none"}, "notes_on_the_results": {"notes": ["In this method it is a semimetal, whose few free carriers depend on how the Fermi level is smeared. Their plasma energy comes out about 1.4 eV (1.4 across c and 1.3 along c), which is too rough to count as a value, and the plasmon gets none either.", "Up to 8 eV, the mean ε₂ of the transitions between bands has a local peak of 27 at 1.4 eV. It is already over 1 at 0.3 eV, the lowest energy that is looked at, so no onset is given.", "At 633 nm, depending on the polarisation, it reflects 46% across c and 39% along c, a contrast of 7 points.", "The absorption of a small sphere of it in water has no strong, clear peak between 0.5 and 5 eV, but rises to 55 μm² per μm³ by 5 eV. The sphere's plasmon needs ε₁ near −3.5 and a small ε₂.", "From 7.65 eV to 8 eV, the highest that is looked at, ε₁ is negative for one polarisation and positive for another, and that is the widest of several such stretches. But to count as hyperbolic it has to be larger in size than ε₂ in both, and no such range is 0.05 eV wide. Within that stretch it comes nearest at 7.80 eV, where ε is −2.8 + 2.6i across c and 1.1 + 3.0i along c."]}, "run_times": {"this_property": ["r²SCAN single point with independent-particle optics (7 atoms, 400 k-points, 83 empty bands, k·p interpolation between the k-points): 13 min on 4 vCPUs (AMD EPYC)."]}}